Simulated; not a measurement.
{"subject": "A step of wet etching: the Mo–O bond of MoO₂(OH)–OMoO₂OH, attacked in water by water, helped by NH₃, with 3 further water molecules", "context": "The cluster is a free molecule that stands for one site of MoO₃, as on the metal in an oxidising bath, with no lattice to hold it. A metal starts with at most four neighbours here, fewer than it has in many solids, and so may react far more easily than its film. Its levels include its uptake of water, which is taken to be fast, so they aren't like for like with a nonmetal's. It can take up only the case's own few waters, which it shares with any second metal, so it may still have too few. The etchant is met in ammonia and the SC-1 clean. Clusters and etchants are crossed systematically, so this needn't be a workable etch, and one step's rate isn't a film's etch rate.", "cluster_smiles": "[O]=[Mo](=[O])([OH])[O:2][Mo:1](=[O])(=[O])[OH]", "etchant_smiles": "[OH2:3].N", "numbered_atoms": "1 is the centre, 2 leaves it, and 3 or an atom like it attacks. Protons on N, O, S and halogens are free to move, so the names are of the starting forms.", "total_charge": 0, "method": {"search": "A learned potential (OrbMol-v2), with a correction for the solvent that we fitted to DFT, searched at random for the complexes, intermediates and saddles, with protons passing directly or by way of the other molecules. It kept only paths on which the named etchant breaks the named bond, though a water may bind the centre too, and which leave the cluster's other bonds whole. So an attack by another of the molecules, on another bond or on a capping group may be faster. It also left out structures with a further bridge to a metal, which can be much lower. Most of that search ran on a quicker network that we taught to copy the potential, which then refined the lowest. A second search tried more of the waters on each metal, and other ways of sharing them and their protons, at the minima and saddles of the likelier paths, and a third did so again at those that then seemed to decide the barrier. DFT converged those that seemed clearly lower, and ωB97M-V chose among them. B3LYP-D4 binds each of a metal's ligands about 10 kJ/mol more weakly than ωB97M-V. That, and its liking for H₃O⁺, were then allowed for in choosing those forms, the paths and the side wells. All structures are closed shells, so no path by way of radicals, or of the solid's own electrons and holes, was searched.", "structures_and_vibrations": "B3LYP-D4 in PySCF, in a C-PCM continuum of water with SMD's radii (but at least 2 Å for metals), then converged the lowest candidates, followed each saddle downhill to both its ends by relaxations in short steps, and gave the vibrations, by differences of its forces. Its basis is def2-SVP on H to F, and def2-TZVP on heavier atoms without the main groups' f functions, with diffuse functions on N, chalcogens and halogens. Every structure, vibration and energy here is from DFT or beyond. ", "energies": "Final energies are single points by PySCF, in the def2-TZVPD basis with density fitting, in SMD's continuum of water at 25 °C, with SMD18's radii for Br and I and at least 2 Å for each metal. Elements past Kr have def2's scalar-relativistic core potentials, and there is no other relativity, no spin–orbit coupling and no counterpoise correction. The second continuum is C-PCM, with 1.2 times the van der Waals radii (1.32 Å for H, and at least 2.4 Å for metals) and no surface tensions. The values in a vacuum are on the same structures. There most ions with two or more negative charges don't bind their last electrons, which only the basis holds in. CCSD(T) is a composite estimate of its basis limit in a vacuum, with ωB97M-V's solvation energy added: Hartree–Fock in quadruple zeta, MP2's correlation extrapolated from triple and quadruple zeta (both by PySCF), and Psi4's DLPNO-CCSD(T) less its local MP2 in triple zeta, with its normal cut-offs, but for a tight one on pairs and looser ones on triples. The bases are jun-cc-pV(n+d)Z for H, B to F and Al to Cl, cc-pwCVnZ for the d block, and aug-cc-pwCVnZ less its highest diffuse shell for the heavier p block, with core potentials from Cu on. The d block's outer cores and the heavier p block's d shells are correlated, and other cores are frozen. On 14 small reactions of ours, the local approximation was 0.014 eV (0.6% of their mean size) from canonical CCSD(T) on average, and at most 0.04 eV (3%), and bound every complex a little too weakly.", "charges_and_bond_orders": "Charges, Wiberg's bond orders (both in intrinsic atomic orbitals) and frontier levels are ωB97M-V's in SMD. Atoms are numbered by their lines in that point's own structure, and angles are in degrees.", "free_energies": "A free energy adds to each method's energy the zero-point and thermal terms of a rigid rotor and harmonic oscillator, with Grimme's free-rotor entropy for soft modes, at 1 mol/L. Each state is the lowest arrangement that was found for it, with no symmetry number or entropy of conformers, so values are for one bond. Changes of conformer and of hydrogen bonds, the moves of protons away from an intermediate's centre or within the reactants' and products' complexes, and a metal's uptake of water are all taken to be fast.", "barriers_and_rates": "The barrier is the largest rise in free energy along the path, from the separate reactants, their complex, or any intermediate that is reached before that rise's top. B3LYP-D4, with estimated thermal terms, judges which minima off the path are so reached. But where such a minimum seemed deep enough to raise the barrier, and its way in lay within about 30 kJ/mol of that top, ωB97M-V at 25 °C settles it for all methods. Every method's barrier is along the path that is lowest by ωB97M-V, which needn't be its own lowest. Rates are Eyring's, with no tunnelling or recrossing. The continuum is that of pure water at 25 °C at every temperature, which is a rough stand-in for a hot or concentrated bath, and its own entropy is counted in the energy. Bringing molecules together costs a gas's entropy here, so a barrier from the separate reactants probably grows too fast with temperature, by roughly 15 kJ/mol in 100 K, and these rates give no reliable activation energy."}, "known_errors": "These calculations missed their check against measurements, in every method. On 31 measured rates of molecules in water, ωB97M-V's barriers are 13 kJ/mol (17%) off on average, which is over a hundredfold in rate. It orders 49 of 53 clearly different pairs of molecules' rates rightly, but its differences are about as far off as the measured ones are large. Against 19 etch rates of Si, Ge and their compounds, each taken as one site's barrier, it's 27 kJ/mol (30%) off, and orders only 16 of 21 clear pairs rightly, so it doesn't predict selectivities. Its 22 activation energies are 30 kJ/mol (51%) too low on average. No molecule tested an oxidation, fluoride's attack on Si, or any bond of Si or Ge but Si–O, and nothing tested HfO₂, ZrO₂, a low-k film or any III–V compound but AlN. For metals, ωB97M-V's barriers are 15 kJ/mol (29%) too low on average for eight exchanges on dissolved Al and Ga. Against nine etch rates of metals' oxides they are 44 (54%) too low, and order only 8 of 14 clear pairs rightly. Water's own path also runs in such a bath, so a barrier above water's doesn't mean that this etchant slows the step. In our own tests, three new searches in place of the one, with an earlier and less thorough way of following them up, moved 102 barriers by 4 kJ/mol (6%) on average, 13 of them by over 10, and by at most 26. Converging and vibrating the structures again in a triple-zeta basis on every atom moved 21 smaller cases' barriers by 1.2 kJ/mol (1.4%) on average, and by at most 4. The forces leave out the grid's response. Adding it, on a finer grid, moved 34 structures' free energies by 0.3 kJ/mol on average (0.4% of a typical barrier), and by at most 3.", "separate_reactants": {"about": "The zero of every level is the cluster alone at 1 mol/L, and the etchant together with its waters at 1 mol/L, each in the continuum. Its metal has taken up no more water there, so the other levels include any that it then binds.", "cluster": {"centre": "Mo6", "centre's_charge": 1.97, "centre's_neighbours": [{"atoms": "Mo6–O5", "group": "O(Mo), which leaves", "length_ang": 1.88, "bond_order": 0.76, "charge": -0.8, "hydrogen_bonds_accepted": 0}, {"atoms": "Mo6–O7", "group": "O", "length_ang": 1.697, "bond_order": 1.72, "charge": -0.62, "hydrogen_bonds_accepted": 0, "angle_from_the_leaving_atom": 110}, {"atoms": "Mo6–O8", "group": "O", "length_ang": 1.695, "bond_order": 1.73, "charge": -0.61, "hydrogen_bonds_accepted": 0, "angle_from_the_leaving_atom": 108}, {"atoms": "Mo6–O9", "group": "OH", "length_ang": 1.867, "bond_order": 0.87, "charge": -0.77, "hydrogen_bonds_accepted": 0, "angle_from_the_leaving_atom": 111}], "highest_filled_eV": -11.493, "lowest_empty_eV": -0.696, "imaginary_modes_counted_as_real_per_cm": ["28i"]}, "etchant_with_its_waters": {"molecules": "NH₃ + 4 H₂O", "highest_filled_eV": -10.638, "imaginary_modes_counted_as_real_per_cm": ["34i"]}}, "mechanism": "hydrolysis, in which the metal's uptake of water isn't counted as a step of its own", "lowest_path_found": [{"point": "the reactants' complex", "molecules": "Mo₂O₇²⁻ + NH₄⁺ + H₃O⁺ + 3 H₂O", "free_energy_at_25_C_kJ_per_mol": {"ωB97M-V": -53.2, "PBE0-D3(BJ)": -81.0, "r²SCAN-D4": -83.5, "LC-ωPBE-D3(BJ)": -63.0, "ωB97M-V in C-PCM": -63.1}, "energy_without_thermal_terms_by_ωB97M-V_kJ_per_mol": -142.5, "centre": "Mo6", "centre's_charge": 1.9, "centre's_neighbours": [{"atoms": "Mo6–O5", "group": "O(Mo), which leaves", "length_ang": 1.89, "bond_order": 0.73, "charge": -0.85, "hydrogen_bonds_accepted": 0}, {"atoms": "Mo6–O7", "group": "O", "length_ang": 1.738, "bond_order": 1.47, "charge": -0.76, "hydrogen_bonds_accepted": 1, "angle_from_the_leaving_atom": 110}, {"atoms": "Mo6–O8", "group": "O", "length_ang": 1.726, "bond_order": 1.57, "charge": -0.74, "hydrogen_bonds_accepted": 0, "angle_from_the_leaving_atom": 110}, {"atoms": "Mo6–O9", "group": "O", "length_ang": 1.757, "bond_order": 1.34, "charge": -0.78, "hydrogen_bonds_accepted": 2, "angle_from_the_leaving_atom": 110}]}, {"point": "saddle 1", "what": "Between the two ends of its descents, Mo6–O5 breaks and H16 moves from O9 to O12.", "unstable_mode_per_cm": "675i", "that_mode_mostly_changes": ["O9–H16", "O12–H16"], "free_energy_at_25_C_kJ_per_mol": {"ωB97M-V": -21.1, "PBE0-D3(BJ)": -37.1, "r²SCAN-D4": -50.6, "LC-ωPBE-D3(BJ)": -26.6, "ωB97M-V in C-PCM": -34.0}, "energy_without_thermal_terms_by_ωB97M-V_kJ_per_mol": -96.2, "centre": "Mo6", "centre's_charge": 1.9, "centre's_neighbours": [{"atoms": "Mo6–O5", "group": "O(Mo), which leaves", "length_ang": 2.589, "bond_order": 0.11, "charge": -0.79, "hydrogen_bonds_accepted": 1}, {"atoms": "Mo6–O7", "group": "O", "length_ang": 1.73, "bond_order": 1.5, "charge": -0.73, "hydrogen_bonds_accepted": 1, "angle_from_the_leaving_atom": 81}, {"atoms": "Mo6–O8", "group": "O", "length_ang": 1.715, "bond_order": 1.65, "charge": -0.68, "hydrogen_bonds_accepted": 0, "angle_from_the_leaving_atom": 169}, {"atoms": "Mo6–O9", "group": "O", "length_ang": 1.795, "bond_order": 1.14, "charge": -0.79, "hydrogen_bonds_accepted": 1, "angle_from_the_leaving_atom": 79}, {"atoms": "Mo6–O14", "group": "OH", "length_ang": 1.915, "bond_order": 0.75, "charge": -0.84, "hydrogen_bonds_accepted": 0, "angle_from_the_leaving_atom": 71}], "other_changing_bonds": [{"atoms": "O9–H16", "length_ang": 1.228, "bond_order": 0.4}, {"atoms": "O12–H16", "length_ang": 1.184, "bond_order": 0.43}]}, {"point": "the products' complex", "molecules": "2 MoHO₄⁻ + NH₄⁺ + H₃O⁺ + 2 H₂O", "free_energy_at_25_C_kJ_per_mol": {"ωB97M-V": -26.4, "PBE0-D3(BJ)": -54.7, "r²SCAN-D4": -59.1, "LC-ωPBE-D3(BJ)": -36.6, "ωB97M-V in C-PCM": -36.0}, "energy_without_thermal_terms_by_ωB97M-V_kJ_per_mol": -110.2, "centre": "Mo6", "centre's_charge": 1.92, "centre's_neighbours": [{"atoms": "Mo6–O5", "group": "O(Mo), which leaves", "length_ang": 3.989, "bond_order": 0, "charge": -0.76, "hydrogen_bonds_accepted": 2}, {"atoms": "Mo6–O7", "group": "O", "length_ang": 1.757, "bond_order": 1.34, "charge": -0.79, "hydrogen_bonds_accepted": 2}, {"atoms": "Mo6–O8", "group": "O", "length_ang": 1.723, "bond_order": 1.58, "charge": -0.73, "hydrogen_bonds_accepted": 0}, {"atoms": "Mo6–O9", "group": "O", "length_ang": 1.754, "bond_order": 1.36, "charge": -0.78, "hydrogen_bonds_accepted": 1}, {"atoms": "Mo6–O14", "group": "OH", "length_ang": 1.875, "bond_order": 0.83, "charge": -0.83, "hydrogen_bonds_accepted": 0}]}], "barrier": {"at_25_C_kJ_per_mol": {"ωB97M-V": 32.1, "PBE0-D3(BJ)": 43.9, "r²SCAN-D4": 32.9, "LC-ωPBE-D3(BJ)": 36.3, "ωB97M-V in C-PCM": 29.1}, "range_over_the_methods_kJ_per_mol": 14.8, "that_range_as_percent_of_ωB97M-V's_barrier": 46, "by_ωB97M-V_it_runs": "from the reactants' complex to saddle 1", "its_parts_by_ωB97M-V_kJ_per_mol": {"energy_in_a_vacuum": 24.7, "the_continuum": 21.5, "zero_point_energy": -13.6, "thermal_enthalpy": 0.7, "minus_T_times_entropy": -1.2}, "the_same_rise_by_the_structures'_B3LYP-D4_kJ_per_mol": 48.7}, "rates": [{"celsius": 25, "barrier_by_ωB97M-V_kJ_per_mol": 32.1, "log10_of_the_rate_per_second_with_1_mol_per_L_of_etchant": {"ωB97M-V": 7.2, "PBE0-D3(BJ)": 5.1, "r²SCAN-D4": 7.0, "LC-ωPBE-D3(BJ)": 6.4, "ωB97M-V in C-PCM": 7.7}}, {"celsius": 80, "barrier_by_ωB97M-V_kJ_per_mol": 31.8, "log10_of_the_rate_per_second_with_1_mol_per_L_of_etchant": {"ωB97M-V": 8.2, "PBE0-D3(BJ)": 6.4, "r²SCAN-D4": 8.0, "LC-ωPBE-D3(BJ)": 7.5, "ωB97M-V in C-PCM": 8.6}}], "net_reaction": {"about": "That bond's reaction with the neutral reagent, between separate molecules in the continuum with no explicit water, each at 1 mol/L but for water, which is pure. Against eight measured equilibria, ωB97M-V's net reactions are 28 kJ/mol (109%) too favourable for the four in which HF replaces a borate's OH, and 6 (47%) off on average for the rest.", "smiles": "O + [O]=[Mo](=[O])([OH])[O][Mo](=[O])(=[O])[OH] >> [O]=[Mo](=[O])([OH])[OH] + [O]=[Mo](=[O])([OH])[OH]", "free_energy_at_25_C_kJ_per_mol": {"ωB97M-V": 1.7, "PBE0-D3(BJ)": 5.8, "r²SCAN-D4": 2.4, "LC-ωPBE-D3(BJ)": 6.6, "CCSD(T)": 15.6, "ωB97M-V in C-PCM": -2.0}, "energy_without_thermal_terms_by_ωB97M-V_kJ_per_mol": 19.5}, "starts_in_the_search": 11402, "series": ["MO₂(OH)–OMO₂OH, in which what changes is the element M", "MoO₂(OH)–OMoO₂OH with each etchant"], "structures_ang": {"the separate cluster": ["O 0.013 0.832 -2.370", "Mo 0.244 -0.690 -1.662", "O 1.974 -1.318 -1.981", "O -0.847 -1.778 -2.377", "O -0.124 -0.597 0.179", "Mo -0.273 0.577 1.640", "O 0.750 1.913 1.423", "O 0.221 -0.248 3.037", "O -2.016 1.222 1.820", "H 2.702 -0.685 -2.125", "H -2.645 0.774 2.417"], "the reactants' complex": ["O -0.711 -3.883 1.958", "Mo -0.231 -2.499 1.046", "O 1.006 -2.959 -0.084", "O -1.616 -1.879 0.159", "O 0.419 -1.167 2.219", "Mo 1.253 0.526 2.324", "O 2.716 0.534 1.388", "O 1.631 0.881 3.971", "O 0.164 1.757 1.701", "O -1.311 -0.934 -2.369", "N -2.303 0.810 0.687", "O 2.523 -0.834 -1.017", "O 0.792 0.534 -2.267", "O 0.322 2.632 -0.864", "H 1.509 -0.029 -1.763", "H 1.034 3.285 -0.949", "H -1.467 -1.305 -1.463", "H -2.116 -0.441 -2.589", "H -2.134 -0.201 0.493", "H -1.439 1.218 1.103", "H -2.523 1.296 -0.189", "H 2.039 -1.643 -0.728", "H 2.679 -0.336 -0.181", "H 0.609 1.376 -1.709", "H -0.069 -0.024 -2.306", "H 0.313 2.369 0.091", "H -3.088 0.915 1.338"], "saddle 1": ["O -2.560 -1.268 -0.209", "Mo -1.783 0.168 0.375", "O -1.261 -0.099 2.015", "O -2.948 1.636 0.289", "O -0.356 0.480 -0.603", "Mo 1.914 1.579 -0.018", "O 0.908 2.415 1.115", "O 3.452 2.334 0.059", "O 2.211 -0.123 0.471", "O -0.466 -3.218 0.002", "N 0.813 -1.632 -1.987", "O 0.897 -1.698 1.741", "O -1.500 3.776 0.897", "O 1.511 1.912 -1.860", "H 0.463 -2.346 1.114", "H 1.543 -0.938 1.103", "H 0.473 -2.432 -1.419", "H -1.330 -2.754 -0.054", "H 0.390 -0.767 -1.580", "H 0.531 -1.747 -2.965", "H 1.834 -1.571 -1.928", "H 0.137 -1.145 2.065", "H -2.502 2.507 0.534", "H -1.699 4.169 1.761", "H -0.629 3.330 1.013", "H 0.623 1.585 -2.095", "H -0.665 -4.153 0.165"], "the products' complex": ["O -3.729 -1.275 0.427", "Mo -2.239 -0.436 0.220", "O -1.010 -1.161 1.266", "O -2.508 1.345 0.686", "O -1.704 -0.584 -1.441", "Mo 2.012 0.854 -1.268", "O 1.599 1.921 0.065", "O 3.266 1.565 -2.212", "O 2.561 -0.676 -0.610", "O -0.328 -2.903 -2.076", "N 0.786 0.676 2.427", "O 0.890 -2.479 0.130", "O -0.801 3.221 0.091", "O 0.520 0.602 -2.375", "H 0.436 -2.746 -0.758", "H 1.590 -1.777 -0.119", "H 1.147 1.196 1.593", "H -0.944 -2.139 -1.990", "H 1.561 0.217 2.916", "H 0.104 -0.039 2.092", "H 0.321 1.326 3.069", "H 0.164 -1.982 0.647", "H -1.833 2.073 0.466", "H -0.766 3.910 0.772", "H 0.099 2.814 0.084", "H -0.305 0.171 -2.013", "H -0.891 -3.693 -2.090"]}, "run_times": ["search by a learned potential (OrbMol-v2) plus a model of solvation (27 atoms): 512 s on 32 vCPUs (AMD EPYC).", "convergence of saddles, with the descents to their ends, by B3LYP-D4 in C-PCM water, in PySCF, 2 runs (27 atoms): 1,677 to 1,780 s each on 16 vCPUs (AMD EPYC).", "relaxation of the lowest candidates by B3LYP-D4 in C-PCM water, in PySCF, 3 runs (27 atoms): 161 to 787 s each on 16 vCPUs (AMD EPYC, Intel Xeon).", "search by a learned potential (OrbMol-v2) plus a model of solvation, 5 runs (11 to 27 atoms): 103 to 864 s each on 16 vCPUs (AMD EPYC).", "vibrations by B3LYP-D4 in C-PCM water, in PySCF, 3 runs (27 atoms): 735 to 1,173 s each on 32 vCPUs (AMD EPYC, Intel Xeon).", "def2-TZVPD single points in PySCF, in four functionals in SMD water, and in ωB97M-V also in C-PCM and a vacuum, 4 runs (27 atoms): 1,068 to 1,274 s each on 8 vCPUs (AMD EPYC, Intel Xeon).", "relaxation of the lowest candidates by B3LYP-D4 in C-PCM water, in PySCF (11 atoms): 548 s on 8 vCPUs (Intel Xeon).", "vibrations by B3LYP-D4 in C-PCM water, in PySCF (11 atoms): 165 s on 16 vCPUs (AMD EPYC).", "relaxation of the lowest candidates by B3LYP-D4 in C-PCM water, in PySCF, 7 runs (3 to 16 atoms): 17 to 155 s each on 4 vCPUs (AMD EPYC).", "vibrations by B3LYP-D4 in C-PCM water, in PySCF, 4 runs (3 to 16 atoms): 7 to 268 s each on 4 vCPUs (AMD EPYC).", "def2-TZVPD single points in PySCF, in four functionals in SMD water, and in ωB97M-V also in C-PCM and a vacuum, 5 runs (3 to 16 atoms): 18 to 608 s each on 4 vCPUs (AMD EPYC, Intel Xeon).", "search by a learned potential (OrbMol-v2) plus a model of solvation, 2 runs (3 to 7 atoms): 10 to 157 s each on 4 vCPUs (AMD EPYC)."]}